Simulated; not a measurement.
{"series": "XPS lines: Impurities in place of the oxide's cation at interface 1, in a stack of amorphous HfO₂ between Ti₃AlC(001) electrodes, by the element", "what_changes": "the element. The atom with the hole differs too, as each member says", "about": "These values are gathered from the members' own records, and the series may have further members that aren't given here. A pair of members is compared in the methods that have both. The methods disagree on it if two put it in opposite orders, each by more than any stated margin, and it's otherwise too close to tell if one is within that margin. Signs are counted likewise. A percentage is null where the mean size is within the margin. Agreement between methods doesn't show that they're right.", "quantities": [{"quantity": "the change that the defect makes in an atom's Al 2p binding energy, in eV", "methods_and_checks": ["XPS binding energies by ΔSCF in VASP 6.6.1, with plane waves to 420 eV and PAW potentials, in the meta-GGA r²SCAN, the meta-GGA LAK and the GGA PBEsol, each self-consistent. A binding energy is the total energy with one core electron taken from one atom, less the ground state's, with the atoms held. The valence electrons relax about the hole. The hole is spherical and has no spin, and the other core electrons are frozen, so there are no multiplets, spin–orbit splittings, satellites or widths. The structures were relaxed beforehand in our DFT code's r²SCAN. The runs have the one k-point (¼, ¼, 0), 0.2 eV of Gaussian smearing and no spin. The electron goes to the Fermi level, so the cell stays neutral. The hole's periodic images are removed by this study's own model of a Gaussian charge between grounded plates, with the oxide's calculated optical permittivity. The metal's electrons screen the hole, partly on its own atom, whose gain is counted in the bands within about 1 eV of the Fermi level. Holes are made only in the metal and within about 5.5 Å of it, since in so small a cell a further one and its images can pull the oxide's conduction band down to the Fermi level. The defect has the lowest form that a search found near its site, from starts that were built by rule or proposed by learned potentials. It's named as it was built, and its bonds show what it became. Only a few of the added and near atoms have a hole. Most near ones were picked for a bond to an added atom or for the largest change of their potential in our DFT code, so they aren't typical. The Fermi level sets its charge. Its own images are removed by that model too, with the static permittivity and a charge that is fitted to the far atoms' levels. Each binding energy is calculated as a difference from the same line in a gas, and put on an absolute scale by the measured Al 2p at 79.33 eV in Al(C₅H₇O₂)₃ (as given in Schaaf, Lawrence Berkeley Laboratory preprint LBL-4176, 1975, on an old scale that is probably about 0.2 eV low). A shift uses no measured value. Against measurements, this study's HSE06 values (r²SCAN's at metals) were off on average by 0.32 eV (28.4%) in 55 shifts of atoms at interfaces or defects (with the right sign in 50 of the 51 of 0.3 eV or more), 0.33 eV (12.1%) in 16 shifts between layers (with the right sign in 16 of the 16 of 0.3 eV or more) and 0.42 eV (42% of a typical shift of 1 eV) in 38 lines counted from another element's or from a metal's Fermi level. Our marks are 25% with nine right signs in ten for each of the first two groups, and 0.5 eV for the third. By those, the first misses. Without GeO₂'s values, whose miss led us to change Ge's PAW file, the first group was 0.29 eV (26.6%) off, and the first misses. 49 more measured values have no calculated one. A measured peak's assignment to a bonding is itself often inferred, and some were measured on another shell, as Ga's and Ge's 3d. As a test of the frozen core, HSE06's shifts between gas molecules were set against all-electron ΔSCF in PySCF: Al 2p was, on average over 2 shifts, 0.15 eV (12%) off. Each value is one atom's, in one small model, and atoms of one bonding differ by a few tenths of an eV in a glass. The core is frozen but for the hole."], "members": [{"member": "Al in place of Hf (built at Hf170), 2.9 Å into the amorphous HfO₂ from the electrode's outer plane at interface 1: Al87, 3.2 Å from the defect's centre, with bonds to seven Ti and one O", "note": "With the defect, 6 bonds beyond the defect's own atoms have formed or broken, so the changes include a rearrangement of the stack.", "r²SCAN": 0.89, "LAK": 0.89, "PBEsol": 0.79}, {"member": "La in place of Hf (built at Hf170), 2.7 Å into the amorphous HfO₂ from the electrode's outer plane at interface 1: Al87, bonded to the added La, with bonds to eight Ti, one Hf and one La", "r²SCAN": -0.07, "LAK": -0.07, "PBEsol": -0.05}, {"member": "Si in place of Hf (built at Hf170), 3.2 Å into the amorphous HfO₂ from the electrode's outer plane at interface 1: Al87, 3.8 Å from the defect's centre, with bonds to seven Ti and one Hf", "r²SCAN": -0.13, "LAK": -0.15, "PBEsol": -0.09}], "agreement": {"margin": 0.1, "all methods": {"on_each_member's_sign": {"agree": 1, "disagree": 0, "too_close_to_tell": 2}, "on_each_pair's_order": {"agree": 2, "disagree": 0, "too_close_to_tell": 1}}, "LAK against r²SCAN": {"on_each_member's_sign": {"agree": 2, "disagree": 0, "too_close_to_tell": 1}, "on_each_pair's_order": {"agree": 2, "disagree": 0, "too_close_to_tell": 1}, "mean_difference": -0.00667, "mean_absolute_difference_as_percent_of_the_mean_size": 1.8, "mean_absolute_difference_in_changes_between_members_as_percent_of_their_mean_size": 2.0}, "PBEsol against r²SCAN": {"on_each_member's_sign": {"agree": 1, "disagree": 0, "too_close_to_tell": 2}, "on_each_pair's_order": {"agree": 2, "disagree": 0, "too_close_to_tell": 1}, "mean_difference": -0.0133, "mean_absolute_difference_as_percent_of_the_mean_size": 14.7, "mean_absolute_difference_in_changes_between_members_as_percent_of_their_mean_size": 13.7}}}, {"quantity": "the change that the defect makes in an atom's O 1s binding energy, in eV", "methods_and_checks": ["XPS binding energies by ΔSCF in VASP 6.6.1, with plane waves to 420 eV and PAW potentials, in the meta-GGA r²SCAN, the meta-GGA LAK and the GGA PBEsol, each self-consistent. A binding energy is the total energy with one core electron taken from one atom, less the ground state's, with the atoms held. The valence electrons relax about the hole. The hole is spherical and has no spin, and the other core electrons are frozen, so there are no multiplets, spin–orbit splittings, satellites or widths. The structures were relaxed beforehand in our DFT code's r²SCAN. The runs have the one k-point (¼, ¼, 0), 0.2 eV of Gaussian smearing and no spin. The electron goes to the Fermi level, so the cell stays neutral. The hole's periodic images are removed by this study's own model of a Gaussian charge between grounded plates, with the oxide's calculated optical permittivity. The metal's electrons screen the hole, partly on its own atom, whose gain is counted in the bands within about 1 eV of the Fermi level. Holes are made only in the metal and within about 5.5 Å of it, since in so small a cell a further one and its images can pull the oxide's conduction band down to the Fermi level. The defect has the lowest form that a search found near its site, from starts that were built by rule or proposed by learned potentials. It's named as it was built, and its bonds show what it became. Only a few of the added and near atoms have a hole. Most near ones were picked for a bond to an added atom or for the largest change of their potential in our DFT code, so they aren't typical. The Fermi level sets its charge. Its own images are removed by that model too, with the static permittivity and a charge that is fitted to the far atoms' levels. Each binding energy is calculated as a difference from the same line in a gas, and put on an absolute scale by the measured O 1s at 539.9 eV in H₂O (as given in Huang, J. Chem. Theory Comput., 20, 7990, 2024). A shift uses no measured value. Against measurements, this study's HSE06 values (r²SCAN's at metals) were off on average by 0.32 eV (28.4%) in 55 shifts of atoms at interfaces or defects (with the right sign in 50 of the 51 of 0.3 eV or more), 0.33 eV (12.1%) in 16 shifts between layers (with the right sign in 16 of the 16 of 0.3 eV or more) and 0.42 eV (42% of a typical shift of 1 eV) in 38 lines counted from another element's or from a metal's Fermi level. Our marks are 25% with nine right signs in ten for each of the first two groups, and 0.5 eV for the third. By those, the first misses. Without GeO₂'s values, whose miss led us to change Ge's PAW file, the first group was 0.29 eV (26.6%) off, and the first misses. 49 more measured values have no calculated one. A measured peak's assignment to a bonding is itself often inferred, and some were measured on another shell, as Ga's and Ge's 3d. Of the shifts in the first two groups, O's 12 were 0.50 eV (32.1%) off. As a test of the frozen core, HSE06's shifts between gas molecules were set against all-electron ΔSCF in PySCF: O 1s was, on average over 15 shifts, 0.02 eV (1%) off. Each value is one atom's, in one small model, and atoms of one bonding differ by a few tenths of an eV in a glass. The core is frozen but for the hole."], "members": [{"member": "La in place of Hf (built at Hf170), 2.7 Å into the amorphous HfO₂ from the electrode's outer plane at interface 1: O179, bonded to the added La, with bonds to two Hf, one La and one Ti", "r²SCAN": -0.33, "LAK": -0.34, "PBEsol": -0.32}, {"member": "La in place of Hf (built at Hf170), 2.7 Å into the amorphous HfO₂ from the electrode's outer plane at interface 1: O269, bonded to the added La, with bonds to three Hf and one La", "r²SCAN": -0.24, "LAK": -0.26, "PBEsol": -0.22}, {"member": "Si in place of Hf (built at Hf170), 3.2 Å into the amorphous HfO₂ from the electrode's outer plane at interface 1: O117, bonded to the added Si, with bonds to two Hf and one Si", "r²SCAN": 1.51, "LAK": 1.56}], "agreement": {"margin": 0.1, "all methods": {"on_each_member's_sign": {"agree": 3, "disagree": 0}, "on_each_pair's_order": {"agree": 2, "disagree": 0, "too_close_to_tell": 1}}, "LAK against r²SCAN": {"on_each_member's_sign": {"agree": 3, "disagree": 0}, "on_each_pair's_order": {"agree": 2, "disagree": 0, "too_close_to_tell": 1}, "mean_difference": 0.00667, "mean_absolute_difference_as_percent_of_the_mean_size": 3.8, "mean_absolute_difference_in_changes_between_members_as_percent_of_their_mean_size": 3.8}, "PBEsol against r²SCAN": {"on_each_member's_sign": {"agree": 2, "disagree": 0}, "on_each_pair's_order": {"agree": 0, "disagree": 0, "too_close_to_tell": 1}, "mean_difference": 0.015, "mean_absolute_difference_as_percent_of_the_mean_size": 5.3, "mean_absolute_difference_in_changes_between_members_as_percent_of_their_mean_size": null}}}]}